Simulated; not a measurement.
{"formula": "YAuOTe", "space_group": "Cmme", "property": "Mössbauer parameters", "of": {"nucleus": "197Au"}, "method": {"name": "r²SCAN", "program": "dft", "known_error": "Those of linear gold(I) were 11 to 38% too small, and those of square-planar gold(III) up to 1.9 mm/s off, most of all where the measured one is near zero."}, "notes": ["Spin–orbit coupling is left out, which can move the gradients at and beside Au and Te. In our tests it moved some heavy elements' by next to nothing, and Bi's in Bi₂Se₃ by over half.", "The remaining notes are on the crystal's structure and ground state.", "With spin–orbit coupling a gap in r²SCAN is usually too narrow, so it needn't be nearer the real one than the gap without."], "caution": "The crystal's structure or ground state is in some doubt; see the notes after the results.", "values": {"sites": {"Au": {"isomer_shift_mm_per_s": null, "quadrupole_splitting_mm_per_s": -2.53, "Vzz_1e21_V_per_m2": -22.7, "asymmetry": 0.56, "Vzz_axis": "towards a neighbouring Te"}}}, "structure": {"cell": {"a": 5.683, "b": 5.715, "c": 10.326}, "sites": [["Y", "4g", 0, 0.25, 0.3975], ["Au", "4e", 0.25, 0.25, 0], ["O", "4b", 0.25, 0, 0.5], ["Te", "4g", 0, 0.25, 0.779]], "relaxed_in": "r²SCAN", "starting_structure": "a calculated one from the Open Quantum Materials Database"}, "ground_state": {"method": "r²SCAN", "program": "dft", "energy_above_hull_meV_per_atom": 80, "magnetic_order": "none"}, "notes_on_the_results": {"notes": ["The parameters are for atoms at rest. Velocities are for the γ ray of 77.3 keV. The splitting has the sign of eQVzz, for the ground level's tabulated quadrupole moment Q of +547 mb (Stone, IAEA, INDC(NDS)-0833, 2021).", "At Au the isomer shift comes out as +0.31 mm/s.", "By Löwdin's projections in the DFT code, Au's d orbitals hold 9.77 electrons, and dxy + dx²−y² − (dxz + dyz)/2 − dz² is +0.10, with z along the axis of Vzz. These counts move charge from anions to cations, so they compare only between sites with like neighbours, and to about 0.03 electron. A positive imbalance makes Vzz more positive, but uneven p orbitals, which aren't counted, often outweigh it.", "The isomer shift is against a source in Pt, from the density at the nucleus by a straight line that is fitted to the measured shifts of 12 sites. It misses those by nearly a fifth of their range, so the shift isn't given as a value.", "The remaining notes are on the crystal's structure and ground state.", "Without spin–orbit coupling, a narrow gap in r²SCAN of a compound of Sb, Te, Hg or Tl can be too wide as well as too narrow."]}, "run_times": {"this_property": ["r²SCAN single point with electric field gradients (8 atoms, 256 k-points): 32 s on 4 vCPUs (Intel Xeon).", "r²SCAN single point (8 atoms, 256 k-points): 18 s on 4 vCPUs (AMD EPYC).", "Together these used 3.3 vCPU-minutes."]}}